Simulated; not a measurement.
{"formula": "La2Au4Al3Sn", "space_group": "P-4m2", "property": "Mössbauer parameters", "of": {"nucleus": "197Au"}, "method": {"name": "r²SCAN", "program": "dft", "known_error": "Those of linear gold(I) were 11 to 38% too small, and those of square-planar gold(III) up to 1.9 mm/s off, most of all where the measured one is near zero."}, "notes": ["Spin–orbit coupling is left out, which can move the gradients at and beside Au and Sn. In our tests it moved some heavy elements' by next to nothing, and Bi's in Bi₂Se₃ by over half.", "The line was fitted to shifts from −1.47 to +2.45 mm/s, so one outside that range may be further off."], "values": {"sites": {"Au1": {"isomer_shift_mm_per_s": null, "quadrupole_splitting_mm_per_s": -1.39, "Vzz_1e21_V_per_m2": -13.1, "asymmetry": 0, "Vzz_axis": "along c"}, "Au2": {"isomer_shift_mm_per_s": null, "quadrupole_splitting_mm_per_s": -1.28, "Vzz_1e21_V_per_m2": -12.0, "asymmetry": 0, "Vzz_axis": "along c"}, "Au3": {"isomer_shift_mm_per_s": null, "quadrupole_splitting_mm_per_s": 0.32, "Vzz_1e21_V_per_m2": 2.92, "asymmetry": 0.41, "Vzz_axis": "at right angles to c"}}}, "structure": {"cell": {"a": 4.473, "c": 10.803}, "sites": [["La", "2g", 0, 0.5, 0.2411], ["Au", "1a", 0, 0, 0], ["Au", "1b", 0.5, 0.5, 0], ["Au", "2g", 0, 0.5, 0.6443], ["Al", "1c", 0.5, 0.5, 0.5], ["Al", "2g", 0, 0.5, 0.8778], ["Sn", "1d", 0, 0, 0.5]], "relaxed_in": "r²SCAN", "starting_structure": "a calculated one from the Alexandria database"}, "ground_state": {"method": "r²SCAN", "program": "dft", "energy_above_hull_meV_per_atom": 19, "magnetic_order": "none"}, "notes_on_the_results": {"notes": ["The parameters are for atoms at rest. Velocities are for the γ ray of 77.3 keV. The splitting has the sign of eQVzz, for the ground level's tabulated quadrupole moment Q of +547 mb (Stone, IAEA, INDC(NDS)-0833, 2021). A site's number counts its element's sites in the structure's order.", "At Au1 the isomer shift comes out as +4.26 mm/s.", "At Au2 the isomer shift comes out as +4.26 mm/s.", "At Au3 the isomer shift comes out as +4.60 mm/s.", "By Löwdin's projections in the DFT code, Au1's d orbitals hold 9.59 electrons, and dxy + dx²−y² − (dxz + dyz)/2 − dz² is +0.02, with z along the axis of Vzz; Au2's d orbitals hold 9.59 electrons, and dxy + dx²−y² − (dxz + dyz)/2 − dz² is +0.02, with z along the axis of Vzz; Au3's d orbitals hold 9.55 electrons, and dxy + dx²−y² − (dxz + dyz)/2 − dz² is 0.00, with z along the axis of Vzz. These counts move charge from anions to cations, so they compare only between sites with like neighbours, and to about 0.03 electron. A positive imbalance makes Vzz more positive, but uneven p orbitals, which aren't counted, often outweigh it.", "The isomer shift is against a source in Pt, from the density at the nucleus by a straight line that is fitted to the measured shifts of 12 sites. It misses those by nearly a fifth of their range, so the shift isn't given as a value."]}, "run_times": {"this_property": ["r²SCAN single point with electric field gradients (10 atoms, 1,960 k-points): 3.5 min on 4 vCPUs (Intel Xeon).", "r²SCAN single point with electric field gradients on a coarser k-mesh as a check (10 atoms, 800 k-points): 64 s on 4 vCPUs (Intel Xeon).", "r²SCAN single point (10 atoms, 384 k-points): 35 s on 4 vCPUs (AMD EPYC).", "Together these used 21 vCPU-minutes."]}}